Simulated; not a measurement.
{"formula": "LaYIr4Si4", "space_group": "P4/mmm", "property": "optical response and colour of a metal", "method": {"name": "r²SCAN", "program": "dft", "known_error": "In our tests on 21 metals, its reflectance near 633 nm missed the measured one by 4 percentage points in the median, but by 19 to 28 in copper, TiN and AuAl₂, and in an earlier test by 38 in VN."}, "notes": ["The spectrum is that of independent particles, without local fields or spin–orbit coupling. The free electrons' damping isn't calculated, but taken as 0.1 eV. The transitions between bands are smeared by 0.1 eV, and their lifetimes, which would smooth peaks and dips, are left out.", "A reflectance is a flat surface's at normal incidence, and the colour is that of its mirror reflection in daylight. They and ε are means over polarisations. The film is free-standing and has that mean ε, and the sunlight is AM1.5G. The sphere is far smaller than the wavelength, and a value for a range is a mean over photon energy.", "r²SCAN misplaces the f levels of La, so the transitions from or to them are unreliable.", "The lowest plasmon is taken as the first energy at which ε₁ rises through zero with an ε₂ under 2, or under 5 if that zero is sharp. The strongest peak of energy loss can lie far higher. Over 8 eV ε₁ often grazes zero, so the plasmon can be many eV wide, and another zero could have counted. Its energy hasn't been tested against measurement."], "structure": {"cell": {"a": 4.092, "c": 10.162}, "sites": [["La", "1a", 0, 0, 0], ["Y", "1d", 0.5, 0.5, 0.5], ["Ir", "4i", 0, 0.5, 0.2568], ["Si", "2g", 0, 0, 0.3806], ["Si", "2h", 0.5, 0.5, 0.1327]], "relaxed_in": "r²SCAN", "starting_structure": "a guess, made by putting other elements into another crystal's structure, and relaxing or resizing it with learned potentials"}, "values": {"unscreened_plasma_energy_of_free_electrons_eV": 3.95, "least_unscreened_plasma_energy_over_polarisations_eV": 3.5, "polarisation_of_plasmon_and_onset": "along c", "lowest_plasmon_eV": 16.57, "interband_onset_eV": null, "reflectance_percent": {"450 nm": 43, "550 nm": 42, "633 nm": 46, "650 nm": 46}, "permittivity_at_633_nm": {"ε1": 5.2, "ε2": 14}, "interband_ε2": {"0.5 eV": 35, "0.75 eV": 26, "1 eV": 27, "1.25 eV": 24, "1.5 eV": 15, "2 eV": 14, "3 eV": 12, "5 eV": 10}, "colour_CIELAB": {"L*": 72, "a*": 3, "b*": 1, "C*": 3}, "sunlight_absorbed_by_an_opaque_piece_percent": 49, "daylight_through_a_10_nm_film_percent": 32, "width_of_hyperbolic_range_eV": 0.0, "absorption_of_a_small_sphere_in_water_um2_per_um3": {"400 to 700 nm": 16, "700 to 1350 nm": 5.7}, "mean_interband_ε2_from_800_to_2500_nm": 25}, "ground_state": {"method": "r²SCAN", "program": "dft", "energy_above_hull_meV_per_atom": 0, "magnetic_order": "none"}, "notes_on_the_results": {"notes": ["The free electrons' plasma energy is 3.95 eV (3.5 across c and 4.7 along c). The plasmon is given for light polarised along c, where the crystal conducts best. That polarisation's ε₁ first rises through zero at 2.16 eV, but with an ε₂ of 8.8 that is too damped to count as a plasmon. The lowest zero that is sharp, or has little loss, is the plasmon at 16.57 eV.", "Up to 8 eV, the mean ε₂ of the transitions between bands has a local peak of 35 at 0.5 eV. For light polarised along c, the ε₂ of the transitions between bands is already over 1 at 0.3 eV, the lowest energy that is looked at, so no onset is given. A clear window, in which it stays under 1 just above the plasmon, is looked for only where the plasmon lies under 5 eV.", "At 633 nm, by axis, ε is 8.7 + 18i across c and −1.6 + 7.8i along c. Depending on the polarisation, it reflects 47% across c and 43% along c, a contrast of 4 points.", "The absorption of a small sphere of it in water has no strong, clear peak between 0.5 and 5 eV, but rises to 38 μm² per μm³ by 5 eV. The sphere's plasmon needs ε₁ near −3.5 and a small ε₂.", "From 6.26 eV to 8 eV, the highest that is looked at, ε₁ is negative for one polarisation and positive for another, and that is the widest of several such stretches. But to count as hyperbolic it has to be larger in size than ε₂ in both, and no such range is 0.05 eV wide. Within that stretch it comes nearest at 7.56 eV, where ε is 0.52 + 7.0i across c and −1.1 + 5.9i along c."]}, "run_times": {"this_property": ["r²SCAN single point with independent-particle optics (10 atoms, 384 k-points, 88 empty bands): 19 min on 4 vCPUs (AMD EPYC)."]}}